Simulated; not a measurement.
{"material": "amorphous Tb₂O₃ on monolayer WS₂", "family": "amorphous insulators on monolayer channels", "design": {"channel": "WS2", "host": "Tb", "guest": null, "share": 0.3, "nitrogen": 0}, "what": "one periodic stack of partly crystallised Tb₂O₃ and monolayer WS₂, with two interfaces", "formula": "Tb42W12H8O67S24", "method": "A stack is periodic, with one perfect trigonal prismatic sheet of 12 formula units between the two faces of a film of the insulator. The film was melted and quenched alone by the learned potential PET-MAD, with every mass set to 25 u, and four hydrogens on each face, which extra anions balance (two H₂O in an oxide). Restraints kept it within 21 Å, the anions apart, and each hydrogen on an anion near its face. That potential, with D3's dispersion, laid the sheet on the film and set the stack's height. Then r²SCAN+rVV10 relaxed its atoms for up to about eight steps at Γ, and r²SCAN at one other k-point lined up the sheet and the film's middle by the potentials at their atoms. The insulator's edges are medians over 6 cells of the glass alone, which PET-MAD quenched and r²SCAN relaxed. They are from PBE0 with 1/ε∞ of exact exchange, in one snapshot of PET-MAD's zero-point and 300 K vibrations. The sheet is cut from the 2H crystal, as r²SCAN+rVV10 relaxes that. Its edges are the free sheet's in HSE06, each moved as spin–orbit coupling moves r²SCAN's. The code is our DFT code, but for the crystal, the spin–orbit shifts and the glass's ε∞, which are VASP's.", "check_against_measurements": {"summary": "This method failed its check, against 20 barriers for holes by photoemission on MoS₂ and WS₂ of one or more layers. A change of insulator was 1.31 eV off (root mean square), where 0.5 was allowed and predicting no change gives 1.28. The values were 1.0 eV off, and the worst, one each of TiO₂ and ZnO, 2.5 eV. Three changes of channel on silica were 0.95 eV off, against 0.57. Six conduction edges by internal photoemission were from 0.4 eV too low to 1.4 eV too high. These figures are from before hydrogen was tethered to the anions in the melt. The channel's gap, which the barrier for electrons subtracts, is unchecked, as are the density, the permittivity and the bonds.", "properties": {}}, "known_limit": "Where our DFT code holds a lanthanide's 4f shell in the core, it uses pslibrary's PAW files with an added f projector. That projector was set by agreement with VASP, so a repeat in VASP isn't wholly independent.", "caveats": ["The barriers rest on the dipoles of the film's faces, which the potential and the assumed amount of hydrogen set, and the standard errors leave that out. The potential feels no long-range field, and nothing keeps a film unpolarised. So a stack's barriers are for the film's middle, between faces whose own can differ by 2 eV. An insulator that is grown on a sheet may meet it quite differently, and its screening of the sheet's gap isn't included.", "A stack has a gap if r²SCAN gives it over 0.3 eV at its one k-point. The others are averaged in, and the mean is unsound if they are the majority.", "The learned potential treated Tb as Y. DFT has Tb with its 4f shell in the core, so the edges leave out any 4f levels.", "By our own rule, a cell is partly crystallised if its cations' strongest Bragg peak is over half a perfect crystal's. Glassy ones have 0.15 to 0.4 of it, and some lie between.", "The hybrid's gaps of these glasses can miss those of real films by about 2 eV either way. Silica's is 9.9 eV against a measured 8.9 (Afanas'ev and Stesmans, 2000).", "The quick quench leaves defects in some films, such as molecules of water, or silicon with under four anions."], "this_stack": {"electron_barrier_ev": 2.058, "hole_barrier_ev": 1.01, "r2scan_gap_at_one_k_point_ev": 1.975}, "mean_of_all_stacks": {"electron_barrier_ev": 2.764, "hole_barrier_ev": 0.304, "percent_with_a_gap": 100.0}, "partly_crystallised": true, "strongest_bragg_peak_of_the_cations": 0.65, "closest_pair_across_without_hydrogen": {"atoms": "S–O", "angstrom": 2.88}, "hydrogens_on_no_anion": 0, "oxygens_with_two_or_more_hydrogens": 0, "quench_ps": 14.4, "structure_from_learned_potential": {"lattice_angstrom": [[10.97, 0.0, 0.0], [-5.485, 9.5, 0.0], [0.0, 0.0, 24.332]], "sites_fractional": [["W", 0.1927, 0.6974, 0.0564], ["S", 0.86, 0.3665, 0.9944], ["S", 0.8603, 0.3652, 0.1217], ["W", 0.3604, 0.0317, 0.0561], ["S", 0.0266, 0.6982, 0.9922], ["S", 0.0271, 0.6982, 0.1211], ["W", 0.1938, 0.1976, 0.0565], ["S", 0.8624, 0.8662, 0.9928], ["S", 0.8604, 0.8647, 0.1207], ["W", 0.3603, 0.5309, 0.0558], ["S", 0.0257, 0.1982, 0.9931], ["S", 0.027, 0.198, 0.121], ["W", 0.5258, 0.863, 0.0562], ["S", 0.1923, 0.5301, 0.9921], ["S", 0.1949, 0.5315, 0.1207], ["W", 0.5282, 0.3648, 0.055], ["S", 0.1935, 0.0315, 0.9922], ["S", 0.1945, 0.0328, 0.1213], ["W", 0.6938, 0.6987, 0.0557], ["S", 0.3596, 0.3639, 0.9915], ["S", 0.3635, 0.365, 0.1187], ["W", 0.8605, 0.0311, 0.0575], ["S", 0.5263, 0.6973, 0.9915], ["S", 0.5267, 0.6967, 0.12], ["W", 0.6936, 0.1986, 0.0573], ["S", 0.3599, 0.8637, 0.992], ["S", 0.359, 0.8647, 0.1197], ["W", 0.8609, 0.5331, 0.0569], ["S", 0.5286, 0.1977, 0.9916], ["S", 0.5264, 0.1992, 0.1205], ["W", 0.0282, 0.8651, 0.0569], ["S", 0.695, 0.5333, 0.9913], ["S", 0.6929, 0.532, 0.1195], ["W", 0.0268, 0.3651, 0.0574], ["S", 0.6935, 0.0315, 0.9934], ["S", 0.6925, 0.0299, 0.1211], ["O", 0.5871, 0.8518, 0.5076], ["Tb", 0.9636, 0.6306, 0.7933], ["Tb", 0.3042, 0.0817, 0.6104], ["Tb", 0.6921, 0.7881, 0.5661], ["Tb", 0.3776, 0.2632, 0.2568], ["O", 0.7063, 0.8238, 0.8888], ["O", 0.0755, 0.0311, 0.4447], ["Tb", 0.0468, 0.7907, 0.529], ["O", 0.5435, 0.7101, 0.3317], ["O", 0.7437, 0.6675, 0.6276], ["O", 0.0047, 0.7183, 0.4421], ["Tb", 0.4923, 0.1671, 0.4691], ["O", 0.4918, 0.7083, 0.6411], ["Tb", 0.671, 0.8934, 0.2766], ["O", 0.534, 0.3164, 0.7897], ["O", 0.9213, 0.9129, 0.6974], ["O", 0.2533, 0.7136, 0.3462], ["Tb", 0.3441, 0.8936, 0.2864], ["Tb", 0.9353, 0.2667, 0.4006], ["O", 0.1638, 0.1034, 0.2956], ["O", 0.6273, 0.3975, 0.4884], ["O", 0.8795, 0.021, 0.5597], ["O", 0.1085, 0.7819, 0.2679], ["Tb", 0.7231, 0.318, 0.8393], ["O", 0.5876, 0.1533, 0.7167], ["Tb", 0.4878, 0.5043, 0.4634], ["O", 0.3985, 0.9405, 0.6286], ["O", 0.0959, 0.905, 0.6101], ["Tb", 0.6566, 0.5849, 0.3196], ["O", 0.8228, 0.7392, 0.5153], ["O", 0.7207, 0.9884, 0.6709], ["O", 0.9512, 0.8261, 0.8161], ["O", 0.2151, 0.2329, 0.5979], ["O", 0.0527, 0.0888, 0.8683], ["O", 0.7943, 0.5393, 0.8545], ["O", 0.5992, 0.7746, 0.776], ["O", 0.4426, 0.1708, 0.3855], ["O", 0.847, 0.0646, 0.799], ["Tb", 0.6493, 0.3945, 0.7137], ["O", 0.5609, 0.9737, 0.3328], ["Tb", 0.7661, 0.087, 0.5005], ["O", 0.586, 0.0876, 0.8315], ["O", 0.7212, 0.234, 0.4307], ["Tb", 0.4191, 0.0773, 0.7783], ["O", 0.777, 0.4674, 0.3381], ["O", 0.6003, 0.1027, 0.5428], ["O", 0.2289, 0.3276, 0.2215], ["O", 0.3976, 0.902, 0.4488], ["Tb", 0.8349, 0.0446, 0.8852], ["O", 0.1313, 0.2984, 0.3643], ["O", 0.3011, 0.022, 0.5286], ["O", 0.9273, 0.5825, 0.5818], ["Tb", 0.6308, 0.205, 0.3341], ["Tb", 0.8068, 0.4963, 0.4261], ["O", 0.4004, 0.8606, 0.7555], ["O", 0.4568, 0.1197, 0.2701], ["O", 0.1642, 0.6643, 0.8428], ["Tb", 0.1237, 0.1763, 0.5122], ["O", 0.8689, 0.2695, 0.8862], ["O", 0.4683, 0.8299, 0.2329], ["Tb", 0.6781, 0.6596, 0.838], ["O", 0.0102, 0.4908, 0.4007], ["Tb", 0.2444, 0.1803, 0.3826], ["Tb", 0.9521, 0.099, 0.6453], ["O", 0.5932, 0.4371, 0.2424], ["Tb", 0.6682, 0.7362, 0.6986], ["Tb", 0.3708, 0.4754, 0.6244], ["O", 0.4162, 0.3991, 0.3303], ["Tb", 0.986, 0.8952, 0.2656], ["O", 0.515, 0.5438, 0.5527], ["O", 0.3214, 0.2886, 0.4658], ["O", 0.5936, 0.3109, 0.6253], ["O", 0.6807, 0.6097, 0.4128], ["O", 0.0799, 0.2368, 0.7178], ["O", 0.0826, 0.6617, 0.7081], ["Tb", 0.9542, 0.7374, 0.6634], ["O", 0.8571, 0.4032, 0.7633], ["Tb", 0.0254, 0.5727, 0.3107], ["O", 0.1312, 0.4754, 0.2782], ["Tb", 0.3159, 0.7401, 0.679], ["Tb", 0.1961, 0.6851, 0.4332], ["Tb", 0.0364, 0.4625, 0.5672], ["O", 0.1864, 0.6832, 0.5271], ["O", 0.4402, 0.5249, 0.8326], ["Tb", 0.3455, 0.3665, 0.768], ["O", 0.9973, 0.2883, 0.5013], ["Tb", 0.6939, 0.4922, 0.5689], ["O", 0.863, 0.8083, 0.3365], ["Tb", 0.3105, 0.5314, 0.338], ["Tb", 0.5406, 0.843, 0.4067], ["O", 0.8517, 0.239, 0.3188], ["Tb", 0.3733, 0.6778, 0.8103], ["Tb", 0.6483, 0.1344, 0.6329], ["O", 0.3666, 0.608, 0.4276], ["O", 0.7805, 0.9903, 0.4232], ["O", 0.1897, 0.5169, 0.6314], ["O", 0.8862, 0.0265, 0.2492], ["Tb", 0.0372, 0.237, 0.2774], ["Tb", 0.4078, 0.8762, 0.538], ["O", 0.8995, 0.2866, 0.6329], ["O", 0.7862, 0.6246, 0.737], ["O", 0.2528, 0.1278, 0.7646], ["Tb", 0.0408, 0.4135, 0.7096], ["Tb", 0.6525, 0.9995, 0.7592], ["O", 0.7389, 0.7316, 0.2417], ["O", 0.2659, 0.5389, 0.7443], ["O", 0.4827, 0.4608, 0.6977], ["Tb", 0.0242, 0.0416, 0.7724], ["Tb", 0.8729, 0.8405, 0.4239], ["H", 0.4425, 0.7985, 0.1957], ["H", 0.6585, 0.4438, 0.2147], ["H", 0.2448, 0.4187, 0.2105], ["H", 0.6971, 0.6756, 0.2094], ["H", 0.1237, 0.1047, 0.8949], ["H", 0.9555, 0.3433, 0.9011], ["H", 0.9843, 0.8652, 0.8523], ["H", 0.1488, 0.6631, 0.8819]]}, "structure_after_r2scan": {"lattice_angstrom": [[10.97, 0.0, 0.0], [-5.485, 9.5, 0.0], [0.0, 0.0, 24.332]], "sites_fractional": [["W", 0.2126, 0.7428, 0.0547], ["S", 0.8798, 0.4117, 0.9906], ["S", 0.8789, 0.41, 0.1193], ["W", 0.3802, 0.0759, 0.0541], ["S", 0.0467, 0.7435, 0.9898], ["S", 0.0459, 0.7428, 0.1193], ["W", 0.2131, 0.243, 0.0544], ["S", 0.8812, 0.9095, 0.9902], ["S", 0.8788, 0.908, 0.119], ["W", 0.3793, 0.5754, 0.0535], ["S", 0.0459, 0.2429, 0.9903], ["S", 0.0456, 0.2421, 0.1191], ["W", 0.5447, 0.9075, 0.0547], ["S", 0.2116, 0.5757, 0.9898], ["S", 0.2135, 0.5756, 0.119], ["W", 0.5468, 0.4097, 0.0527], ["S", 0.2134, 0.0762, 0.99], ["S", 0.2143, 0.0774, 0.1194], ["W", 0.7128, 0.7428, 0.0534], ["S", 0.3785, 0.4086, 0.9886], ["S", 0.3825, 0.4103, 0.1173], ["W", 0.8794, 0.0754, 0.055], ["S", 0.5455, 0.7422, 0.9892], ["S", 0.546, 0.7403, 0.118], ["W", 0.7134, 0.2434, 0.0543], ["S", 0.3789, 0.9082, 0.9898], ["S", 0.3789, 0.9094, 0.1193], ["W", 0.8797, 0.5773, 0.0543], ["S", 0.5471, 0.2419, 0.9888], ["S", 0.5465, 0.244, 0.1182], ["W", 0.047, 0.91, 0.0548], ["S", 0.714, 0.5778, 0.9885], ["S", 0.7117, 0.5754, 0.1177], ["W", 0.0452, 0.4091, 0.0547], ["S", 0.7106, 0.0741, 0.9908], ["S", 0.7122, 0.0755, 0.1193], ["O", 0.5765, 0.8353, 0.5081], ["Tb", 0.9569, 0.6211, 0.7948], ["Tb", 0.2945, 0.0684, 0.6126], ["Tb", 0.6806, 0.7707, 0.5674], ["Tb", 0.3787, 0.2487, 0.2616], ["O", 0.7113, 0.8208, 0.89], ["O", 0.0657, 0.0087, 0.4466], ["Tb", 0.0386, 0.7761, 0.5292], ["O", 0.5366, 0.6966, 0.3345], ["O", 0.7281, 0.6422, 0.6303], ["O", 0.992, 0.6964, 0.4411], ["Tb", 0.4773, 0.1483, 0.4701], ["O", 0.4823, 0.6948, 0.64], ["Tb", 0.701, 0.9091, 0.2908], ["O", 0.5251, 0.3052, 0.7908], ["O", 0.9105, 0.8986, 0.6976], ["O", 0.2488, 0.6974, 0.346], ["Tb", 0.3528, 0.8778, 0.2836], ["Tb", 0.9296, 0.2433, 0.4007], ["O", 0.1592, 0.0891, 0.2958], ["O", 0.6184, 0.3801, 0.487], ["O", 0.8704, 0.0045, 0.5595], ["O", 0.1106, 0.7713, 0.2666], ["Tb", 0.7148, 0.3083, 0.8391], ["O", 0.5802, 0.1424, 0.7187], ["Tb", 0.4814, 0.4846, 0.4624], ["O", 0.3901, 0.9279, 0.6305], ["O", 0.0832, 0.8915, 0.6106], ["Tb", 0.6487, 0.5737, 0.318], ["O", 0.8104, 0.7186, 0.5166], ["O", 0.711, 0.9736, 0.6725], ["O", 0.9492, 0.8191, 0.8189], ["O", 0.2003, 0.2161, 0.5996], ["O", 0.0584, 0.0977, 0.8665], ["O", 0.7872, 0.5295, 0.8568], ["O", 0.5915, 0.7645, 0.7781], ["O", 0.4335, 0.1532, 0.3841], ["O", 0.8442, 0.0615, 0.7993], ["Tb", 0.6389, 0.3855, 0.7139], ["O", 0.5454, 0.9566, 0.3385], ["Tb", 0.7558, 0.0716, 0.5008], ["O", 0.578, 0.0751, 0.8344], ["O", 0.7149, 0.2196, 0.4294], ["Tb", 0.4097, 0.0637, 0.7796], ["O", 0.7755, 0.4519, 0.3341], ["O", 0.5881, 0.0861, 0.5429], ["O", 0.2369, 0.3147, 0.2205], ["O", 0.3822, 0.883, 0.4509], ["Tb", 0.8375, 0.0447, 0.8849], ["O", 0.1288, 0.2823, 0.3643], ["O", 0.2882, 0.0038, 0.5306], ["O", 0.9191, 0.5682, 0.5831], ["Tb", 0.6251, 0.1847, 0.3358], ["Tb", 0.7991, 0.4751, 0.424], ["O", 0.3918, 0.8482, 0.7571], ["O", 0.4609, 0.1057, 0.2681], ["O", 0.1515, 0.6437, 0.8449], ["Tb", 0.1127, 0.1578, 0.5142], ["O", 0.8663, 0.269, 0.8891], ["O", 0.5058, 0.8431, 0.235], ["Tb", 0.6728, 0.6501, 0.8374], ["O", 0.0032, 0.4693, 0.3968], ["Tb", 0.2314, 0.1553, 0.3848], ["Tb", 0.946, 0.0869, 0.6452], ["O", 0.5853, 0.4307, 0.2381], ["Tb", 0.6612, 0.7296, 0.6994], ["Tb", 0.3626, 0.4597, 0.6254], ["O", 0.4163, 0.3883, 0.3325], ["Tb", 0.9847, 0.8819, 0.2644], ["O", 0.5059, 0.5266, 0.5521], ["O", 0.3155, 0.2649, 0.4671], ["O", 0.5752, 0.2924, 0.626], ["O", 0.6782, 0.5925, 0.4108], ["O", 0.0758, 0.2259, 0.7183], ["O", 0.0724, 0.6456, 0.7091], ["Tb", 0.943, 0.7206, 0.6636], ["O", 0.847, 0.3931, 0.7641], ["Tb", 0.0249, 0.564, 0.3089], ["O", 0.1215, 0.4547, 0.2769], ["Tb", 0.3067, 0.7262, 0.6803], ["Tb", 0.1843, 0.6654, 0.4336], ["Tb", 0.0276, 0.4466, 0.5682], ["O", 0.1742, 0.6659, 0.5279], ["O", 0.4345, 0.5149, 0.8347], ["Tb", 0.3342, 0.3537, 0.7698], ["O", 0.989, 0.2707, 0.5007], ["Tb", 0.6842, 0.4742, 0.5685], ["O", 0.8507, 0.8196, 0.3352], ["Tb", 0.304, 0.5152, 0.3398], ["Tb", 0.5259, 0.8222, 0.4097], ["O", 0.8308, 0.1703, 0.3195], ["Tb", 0.3644, 0.6657, 0.8125], ["Tb", 0.6373, 0.1193, 0.6341], ["O", 0.3537, 0.5861, 0.4292], ["O", 0.7687, 0.9714, 0.4236], ["O", 0.1806, 0.5024, 0.633], ["O", 0.8962, 0.0172, 0.2398], ["Tb", 0.0403, 0.2191, 0.2762], ["Tb", 0.3964, 0.8577, 0.5403], ["O", 0.8901, 0.2718, 0.6339], ["O", 0.7764, 0.6172, 0.7412], ["O", 0.2457, 0.1153, 0.763], ["Tb", 0.0316, 0.4012, 0.7106], ["Tb", 0.6434, 0.9886, 0.7614], ["O", 0.7411, 0.7247, 0.2426], ["O", 0.2578, 0.5267, 0.746], ["O", 0.4722, 0.4494, 0.7], ["Tb", 0.0182, 0.0299, 0.7719], ["Tb", 0.8599, 0.8214, 0.4253], ["H", 0.4945, 0.7837, 0.2042], ["H", 0.6609, 0.428, 0.2195], ["H", 0.2516, 0.407, 0.2125], ["H", 0.6944, 0.6721, 0.2101], ["H", 0.1336, 0.1112, 0.8906], ["H", 0.9617, 0.3455, 0.8922], ["H", 0.9782, 0.8544, 0.8558], ["H", 0.1348, 0.6418, 0.8838]]}, "definitions": "The barrier for holes is the channel's valence edge less the insulator's, and that for electrons is the insulator's conduction edge less the channel's. By our own rule, the glass's valence edge passes over one filled level for every 20 anions, which in oxides usually puts it 0.2 to 0.7 eV under the highest, and with nitrogen can put it further. Its conduction edge passes over up to as many empty levels that are spread over fewer than ten atoms.", "run_times": ["r²SCAN and HSE06 on the channel in our DFT code, 2 runs (3 to 12 atoms): 22 to 28 s each on 16 vCPUs (AMD EPYC, Intel Xeon).", "melt, quench and vibrations of the glass with PET-MAD, 6 runs (95 atoms): 2,027 to 2,539 s each on 4 vCPUs (AMD EPYC).", "r²SCAN relaxation of the glass in our DFT code, 6 runs (95 atoms): 109 to 561 s each on 16 vCPUs (AMD EPYC, Intel Xeon).", "levels of the glass in our DFT code, once with HSE06 and twice with dielectric-dependent PBE0, 6 runs (95 atoms): 208 to 405 s each on 16 vCPUs (AMD EPYC).", "melt and quench of the film with PET-MAD, 16 runs (117 atoms): 1,512 to 6,710 s each on 4 vCPUs (AMD EPYC).", "relaxation of the sheet on the film with PET-MAD and D3, 16 runs (153 atoms): 226 to 657 s each on 4 vCPUs (AMD EPYC, Intel Xeon).", "r²SCAN+rVV10 relaxation of the stack in our DFT code, 16 runs (153 atoms): 69 to 399 s each on 16 vCPUs (AMD EPYC, Intel Xeon)."]}